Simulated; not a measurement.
{"material": "Zn0.67Mg0.33O with Sn on 2.08% of the cation sites and compensating vacancies on 2.08% of the cation sites, stress-free", "wanted": "its permittivity, stiffness and piezoelectric constants", "series": ["Zn0.67Mg0.33O with 1 X on cation sites and 1 cation vacancy, in a cell of 48 formula units, stress-free: the element X changes", "Zn0.67Mg0.33O with n Sn on cation sites and n cation vacancies, in a cell of 48 formula units, stress-free: the number n changes"], "method": "Plane-wave PAW DFT in our DFT code, at 0 K, in a neutral periodic cell of 48 formula units, Zn30Mg16SnO48, with a smooth cutoff centred at 570 eV (510 in HSE06). Structures were searched with the learned potential PET-MAD, and relaxed on the forces of r²SCAN+rVV10. The cations are in one fixed quasi-random arrangement. Vacancies and guest anions are on the lowest sites that a search of the stress-free phase found. The cell's a and c are relaxed, and it keeps its hexagonal shape. Values in r²SCAN, PBEsol, LDA and HSE06 are each relaxed again in that functional, on its own lattice. Gaps are between the last filled and the first empty level on four k-points that include Γ, after a search for lower electronic states. Optical permittivities and Born charges are by perturbation theory, on k-points that our DFT code refines. The ions' harmonic response, the stiffness and the Berry phases are by finite differences on a shifted 2×2×2 k-mesh, and in HSE06 on those four points.", "definitions": "Permittivities are relative and at fixed strain, stiffnesses are at fixed field, and piezoelectric constants are the proper ones. All are those of one domain, with no part from moving walls, hopping defects or a change of phase. Axis 3 is c, from a cation to the anion that it bonds along c, and the tensors are averaged about it. d33f = e33/C33 and e31f = e31 − e33·C13/C33 are a clamped film's, kt² = e33²/(e33² + ε₀·ε33·C33), and the sound speed is the longitudinal one at open circuit. The effective polar frequency is that at which one vibration with all the Born charges' strength would give the ions' part of the permittivity. The shifts are means along axis 3, for a field or a strain along it, and linearity is tested only there. Coordinations are Hoppe's effective ones.", "known_errors": ["Mean errors of r²SCAN+rVV10 against measurements at room temperature, with marks that were set beforehand: undoped wurtzites' stiffness, 5% on 15 values (mark 10%); undoped wurtzites' piezoelectric constants, 17% on 6 values (mark 20%); undoped wurtzites' static permittivity, 8% on 5 values (mark 15%); d33 in wurtzite alloys other than AlScN, 57% on 4 values (mark 30%), which misses; their gain in d33, 37% on 6 changes with doping (mark 50%); wurtzites' optical permittivity, 12% on 11 values (mark 10%) and 37% on 5 changes with doping (mark 50%), which misses.", "For ZnO and its alloys alone, the sizes were off by these amounts: static permittivity +12 to +18% (2 values); constants e +9 to +43% (3 values); constants d +71 to +122% (2 values); stiffness −19 to +14% (5 values); optical permittivity +13 to +20% (7 values).", "Most alloys' measured values are films' or resonators', and laboratories differ by up to about half, so that error may not all be the method's. Strained films, GaN's piezoelectric constants and hosts other than AlN, GaN and ZnO weren't checked against measurements.", "Against denser k-meshes, in three alloys, the semilocal permittivities, stiffnesses and e33 moved by 0.2% at most, and the shears' e by under 2%.", "In 8 polar cells VASP, along our DFT code's patterns of shifts, differed on average by 12.6% in the ions' part of ε33, 1.2% in e33 and 0.3% in C33.", "In 12 nitride alloys, the standard deviation between two or three quasi-random arrangements was 0 to 8% in e33, 1 to 12% in d33f and 0 to 5% in ε33."], "doubts": ["Some of these results are doubtful; see the notes after them."], "phases": {"wurtzite": {"static_permittivity_33": {"r²SCAN+rVV10": 9.96, "r²SCAN": 9.21, "PBEsol": 10.14, "LDA": 11.18, "HSE06": 8.65}, "static_permittivity_11": {"r²SCAN+rVV10": 7.4, "r²SCAN": 7.51, "PBEsol": 8.19, "LDA": 7.75, "HSE06": 7.21}, "optical_permittivity_33": {"r²SCAN+rVV10": 3.76, "r²SCAN": 3.73, "PBEsol": 4.26, "LDA": 4.16, "HSE06": 3.4}, "optical_permittivity_11": {"r²SCAN+rVV10": 3.67, "r²SCAN": 3.64, "PBEsol": 4.14, "LDA": 4.05, "HSE06": 3.32}, "e33_C_per_m2": {"r²SCAN+rVV10": 2.4, "r²SCAN": 1.91, "PBEsol": 1.98, "LDA": 2.82, "HSE06": 1.69}, "e31_C_per_m2": {"r²SCAN+rVV10": -0.56, "r²SCAN": -0.54, "PBEsol": -0.54, "LDA": -0.52, "HSE06": -0.5}, "e15_C_per_m2": {"r²SCAN+rVV10": -0.42, "r²SCAN": -0.41, "PBEsol": -0.42, "LDA": -0.44, "HSE06": -0.38}, "d33_pm_per_V": {"r²SCAN+rVV10": 61.7, "r²SCAN": 29.4, "PBEsol": 33.9, "LDA": 98.6, "HSE06": 21.1}, "d31_pm_per_V": {"r²SCAN+rVV10": -21.5, "r²SCAN": -11.0, "PBEsol": -12.6, "LDA": -32.6, "HSE06": -8.0}, "d15_pm_per_V": {"r²SCAN+rVV10": -9.9, "r²SCAN": -9.5, "PBEsol": -10.4, "LDA": -10.4, "HSE06": -8.2}, "d33f_pm_per_V": {"r²SCAN+rVV10": 21.85, "r²SCAN": 13.8, "PBEsol": 15.4, "LDA": 29.28, "HSE06": 11.2}, "e31f_C_per_m2": {"r²SCAN+rVV10": -2.79, "r²SCAN": -1.89, "PBEsol": -2.0, "LDA": -3.52, "HSE06": -1.54}, "thickness_coupling_kt2_percent": {"r²SCAN+rVV10": 37.3, "r²SCAN": 24.4, "PBEsol": 25.4, "LDA": 45.5, "HSE06": 19.8}, "C33_GPa": {"r²SCAN+rVV10": 110, "r²SCAN": 138, "PBEsol": 129, "LDA": 96, "HSE06": 151}, "C11_GPa": {"r²SCAN+rVV10": 198, "r²SCAN": 196, "PBEsol": 187, "LDA": 202, "HSE06": 198}, "C12_GPa": {"r²SCAN+rVV10": 121, "r²SCAN": 115, "PBEsol": 111, "LDA": 124, "HSE06": 110}, "C13_GPa": {"r²SCAN+rVV10": 102, "r²SCAN": 98, "PBEsol": 95, "LDA": 102, "HSE06": 93}, "C44_GPa": {"r²SCAN+rVV10": 43, "r²SCAN": 43, "PBEsol": 40, "LDA": 42, "HSE06": 47}, "sound_speed_along_c_km_per_s": {"r²SCAN+rVV10": 6.06, "r²SCAN": 6.22, "PBEsol": 6.04, "LDA": 6.0, "HSE06": 6.33}, "gap_eV": {"r²SCAN+rVV10": 1.62, "r²SCAN": 1.59, "PBEsol": 1.03, "LDA": 1.16, "HSE06": 2.73}, "lattice_constants_A": {"r²SCAN+rVV10": [3.265, 5.086], "r²SCAN": [3.269, 5.127], "PBEsol": [3.268, 5.126], "LDA": [3.23, 5.051], "HSE06": [3.275, 5.146]}, "what_explains_them_in_r²SCAN+rVV10": {"c_over_a": 1.558, "mean_u": 0.3945, "least_and_most_buckling_of_a_column_A": [0.04, 0.58], "volume_per_cation_site_A3": 23.47, "density_g_per_cm3": 4.77, "by_element": {"Zn": {"coordination": 4.0, "bond_A": 1.971, "bader_charge_e": 1.28, "born_charge_11_33_e": [2.02, 2.06], "shift_against_O_pm_per_MV_per_cm": 0.33, "shift_against_O_pm_per_percent_of_strain": 1.95}, "Mg": {"coordination": 3.9, "bond_A": 1.96, "bader_charge_e": 1.74, "born_charge_11_33_e": [1.88, 2.01], "shift_against_O_pm_per_MV_per_cm": 0.49, "shift_against_O_pm_per_percent_of_strain": 5.81}, "Sn": {"coordination": 4.9, "bond_A": 2.03, "bader_charge_e": 2.43, "born_charge_11_33_e": [3.34, 3.92], "shift_against_O_pm_per_MV_per_cm": 0.56, "shift_against_O_pm_per_percent_of_strain": 4.11}, "O": {"coordination": 3.9, "bond_A": 1.969, "bader_charge_e": -1.43, "born_charge_11_33_e": [-1.96, -2.04]}}, "vacancies'_and_guest_anions'_sites": [{"what": "cation vacancy", "bonded_sites": ["O", "O", "O", "O"], "nearest_dopant_A": 5.1}], "effective_polar_frequency_11_33_per_cm": [432, 350], "ions'_part_of_the_permittivity_33": {"linear": 6.2, "between fields of ±1 MV/cm": 6.29}, "with_the_ions_clamped": {"e33_C_per_m2": -0.41, "C33_GPa": 282}, "ions'_part_of_e33_C_per_m2": {"linear": 2.81, "between strains of ±0.5%": 4.68}}}}, "changes": {"from": "ZnO with Mg on 33.3% of the cation sites, stress-free", "the wurtzite phase's static permittivity along c": {"r²SCAN+rVV10": 1.74, "r²SCAN": 0.89, "PBEsol": 1.12, "LDA": 2.69, "HSE06": 0.59, "methods_agree_on_the_sign": "yes"}, "the wurtzite phase's e33, in C/m²": {"r²SCAN+rVV10": 0.95, "r²SCAN": 0.52, "PBEsol": 0.6, "LDA": 1.37, "HSE06": 0.38, "methods_agree_on_the_sign": "yes"}, "the wurtzite phase's d33 with its plane clamped, in pm/V": {"r²SCAN+rVV10": 14.5, "r²SCAN": 6.76, "PBEsol": 8.14, "LDA": 22.26, "HSE06": 4.55, "methods_agree_on_the_sign": "yes"}, "the wurtzite phase's thickness coupling kt², in %": {"r²SCAN+rVV10": 24.5, "r²SCAN": 12.7, "PBEsol": 14.2, "LDA": 33.6, "HSE06": 8.9, "methods_agree_on_the_sign": "yes"}, "the wurtzite phase's C33, in GPa": {"r²SCAN+rVV10": -87, "r²SCAN": -59, "PBEsol": -61, "LDA": -110, "HSE06": -47, "methods_agree_on_the_sign": "yes"}}, "r²SCAN+rVV10_structure_of_the_wurtzite_phase": {"cell_A": [[9.794, 0.0, 0.0], [0.0, 11.31, 0.0], [0.0, 0.0, 10.172]], "fractional_positions": {"Zn": "0.9998 0.0017 0.9982; 0.1704 0.2473 0.9992; 0.9998 0.1649 0.2497; 0.0003 0.0006 0.5016; 0.1653 0.2522 0.5025; 0.0001 0.1710 0.7503; 0.1706 0.4174 0.7498; 0.1686 0.9236 0.2552; 0.9993 0.4986 0.5130; 0.1663 0.9176 0.7487; 0.3350 0.1671 0.2546; 0.5011 0.4171 0.2528; 0.5013 0.2495 0.5032; 0.3368 0.5001 0.0043; 0.4991 0.7508 0.9993; 0.5012 0.9171 0.2522; 0.4992 0.7486 0.5036; 0.4984 0.9135 0.7507; 0.8309 0.2478 0.9992; 0.6650 0.1654 0.2520; 0.6668 0.9978 0.5048; 0.8332 0.2503 0.5022; 0.6653 0.1673 0.7515; 0.8327 0.4178 0.7496; 0.6638 0.4994 0.0013; 0.8296 0.9236 0.2546; 0.6687 0.5001 0.5020; 0.8329 0.7474 0.5134; 0.6692 0.6658 0.7489; 0.8364 0.9180 0.7476", "Mg": "0.1694 0.4109 0.2508; 0.0004 0.4958 0.9815; 0.1681 0.7527 0.9775; 0.1614 0.7489 0.5140; 0.3332 0.0013 0.0005; 0.4996 0.2514 0.0015; 0.3329 0.9984 0.5027; 0.3344 0.1663 0.7507; 0.5006 0.4171 0.7509; 0.3378 0.6688 0.2544; 0.3325 0.4996 0.5006; 0.3338 0.6641 0.7503; 0.6669 0.0004 0.9967; 0.8291 0.4110 0.2509; 0.8314 0.7524 0.9799; 0.6614 0.6675 0.2515", "Sn": "0.9995 0.6672 0.2201", "O": "0.9993 0.9975 0.1949; 0.1673 0.2469 0.1949; 0.9999 0.1670 0.4440; 0.1656 0.4182 0.4426; 0.0008 0.0048 0.6949; 0.1695 0.2490 0.6959; 0.0002 0.1689 0.9457; 0.1711 0.4154 0.9485; 0.9994 0.4917 0.1923; 0.1742 0.7541 0.1917; 0.9995 0.6662 0.4231; 0.1661 0.9141 0.4471; 0.0015 0.4902 0.7012; 0.1780 0.7554 0.7031; 0.0000 0.6659 0.0093; 0.1671 0.9210 0.9465; 0.3349 0.0011 0.1950; 0.4999 0.2513 0.1949; 0.3331 0.1659 0.4484; 0.5003 0.4166 0.4469; 0.3358 0.0023 0.6949; 0.4993 0.2514 0.6975; 0.3367 0.1662 0.9440; 0.4997 0.4160 0.9445; 0.3317 0.5020 0.2007; 0.4995 0.7511 0.1953; 0.3287 0.6670 0.4469; 0.4998 0.9159 0.4460; 0.3368 0.4990 0.6927; 0.5003 0.7474 0.6965; 0.3345 0.6648 0.9453; 0.4992 0.9173 0.9465; 0.6651 0.0005 0.1910; 0.8326 0.2471 0.1950; 0.6669 0.1649 0.4457; 0.8347 0.4171 0.4428; 0.6649 0.0009 0.6982; 0.8310 0.2493 0.6953; 0.6638 0.1667 0.9466; 0.8301 0.4153 0.9475; 0.6683 0.5015 0.1972; 0.8250 0.7541 0.1910; 0.6677 0.6667 0.4433; 0.8341 0.9142 0.4464; 0.6654 0.4990 0.6952; 0.8276 0.7544 0.7011; 0.6651 0.6655 0.9471; 0.8336 0.9197 0.9446"}}, "notes_on_the_results": {"doubts": ["The wurtzite phase's softest strain has a modulus of 36 GPa in r²SCAN+rVV10, 40 GPa in r²SCAN, 37 GPa in PBEsol, 25 GPa in LDA and 44 GPa in HSE06, so the constants d that involve it are uncertain.", "The wurtzite phase's ions don't respond linearly to strains of ±0.5% in r²SCAN+rVV10, so its linear values may hold only for much smaller ones.", "The methods disagree widely on the wurtzite phase's d33 with its plane clamped, in pm/V: from 11.2 to 29.28."]}, "run_times": ["one phase's search with PET-MAD, and its r²SCAN+rVV10 relaxations in our DFT code, 2 runs (95 atoms): 368 to 518 s each on 8 vCPUs (AMD EPYC, Intel Xeon).", "r²SCAN+rVV10 relaxations and responses to fields and strains, for 1 phase, in our DFT code (95 atoms): 3,257 s on 16 vCPUs (AMD EPYC).", "the phases relaxed again in r²SCAN, in our DFT code, with steps from PET-MAD (95 atoms): 102 s on 8 vCPUs (Intel Xeon).", "r²SCAN relaxations and responses to fields and strains, for 1 phase, in our DFT code (95 atoms): 5,216 s on 16 vCPUs (Intel Xeon).", "the phases relaxed again in PBEsol, in our DFT code, with steps from PET-MAD (95 atoms): 161 s on 8 vCPUs (Intel Xeon).", "PBEsol relaxations and responses to fields and strains, for 1 phase, in our DFT code (95 atoms): 2,299 s on 16 vCPUs (AMD EPYC).", "the phases relaxed again in LDA, in our DFT code, with steps from PET-MAD (95 atoms): 61 s on 8 vCPUs (AMD EPYC).", "LDA relaxations and responses to fields and strains, for 1 phase, in our DFT code (95 atoms): 6,150 s on 16 vCPUs (Intel Xeon).", "HSE06 relaxations and responses to fields and strains, for 1 phase, in our DFT code (95 atoms): 11,601 s on 16 vCPUs (AMD EPYC)."]}